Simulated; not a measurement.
{"formula": "ScInTe3", "space_group": "Cmc2_1", "property": "point defect", "of": {"defect": "interstitial H"}, "method": {"name": "DD-RSH-CAM supercell at one k-point, with the atoms held where r²SCAN+rVV10 left them after a search in PBEsol, and corrected for its size", "program": "VASP 6.6.1, with our DFT code for the band gap and the permittivities, and pydefect 0.10.1 for the correction", "known_error": "Hydrogen's levels were 0.13 eV from measured ones on average in eight semiconductors."}, "notes": ["Charges from +1 to −1 were calculated, in a supercell of 50 atoms whose images lie 11.1 Å apart. There, at one mean-value k-point, away from Γ, VASP relaxed eleven defect structures with PBEsol, and then, with r²SCAN+rVV10, the best at each charge that the defect held. A relaxation stops, often at its first step in the second functional, once it is predicted to gain under 4 meV more in the first or 8 meV in the second, and that gain is counted. One that runs out of steps may have up to 50 meV left. The size correction (after Kumagai and Oba) uses a static permittivity of 9.3 to 18.2 by axis.", "Only its likeliest places were calculated, so a lower one may have been missed. Only the nearest neighbours are listed, so longer bonds may be left out.", "The remaining notes are on the crystal's structure and ground state.", "Without spin–orbit coupling, a narrow gap in r²SCAN+rVV10 of a compound of Sb, Te, Hg or Tl can be too wide as well as too narrow.", "With spin–orbit coupling a gap in r²SCAN+rVV10 is usually too narrow, so it needn't be nearer the real one than the gap without."], "values": {"host_band_gap_eV": 1.33, "stable_charges": [1, -1], "transition_levels": [{"charges": "+1/-1", "above_valence_band_eV": 0.98, "below_conduction_band_eV": 0.35}]}, "structure": {"cell": {"a": 4.281, "b": 21.829, "c": 7.065}, "sites": [["Sc", "4a", 0, 0.1675, 0], ["In", "4a", 0, 0.3809, 0.0804], ["Te", "4a", 0, 0.0582, 0.7542], ["Te", "4a", 0, 0.2683, 0.2816], ["Te", "4a", 0, 0.3964, 0.695]], "relaxed_in": "r²SCAN+rVV10", "starting_structure": "a calculated one from the Alexandria database"}, "ground_state": {"method": "r²SCAN+rVV10", "program": "our DFT code", "energy_above_hull_meV_per_atom": 18, "magnetic_order": "none"}, "notes_on_the_results": {"notes": ["VASP then ran DD-RSH-CAM on two of the defect's structures and on the perfect cell, with the atoms held. Those are the states that were stable in r²SCAN or might become so, and the hybrid hasn't tested any other charge. The valence-band top is the perfect cell's highest level, moved by r²SCAN's step from its k-point to the true top, and the gap of 1.3 eV is DD-RSH-CAM's by our DFT code. These values leave out spin–orbit coupling, which narrows the ground state's gap by 0.27 eV. DD-RSH-CAM's share of exact exchange falls from 100% at short range to 10% at long range, which is the inverse of the crystal's electronic permittivity, and is half way between at 0.4 Å.", "As the Fermi level rises through the gap, the defect's charge goes from +1 to −1. (+1/−1) lies 0.98 eV above the valence-band top and 0.35 eV below the conduction-band bottom. It takes more than one electron at once (negative U), and there the charge 0 lies 0.31 eV higher by a hydrogen-like estimate.", "Counting from the valence-band top, the study from r²SCAN+rVV10's energies, in HSE06's gap of 1.2 eV, has (+1/−1) at 0.82 eV. That puts (+1/−1) 0.34 eV below HSE06's conduction-band bottom.", "At a charge of +1, it has 1 Te at 1.71 Å. At a charge of −1, it has 2 In at 1.96 to 2.03 Å."]}, "run_times": {"this_property": ["Our DFT code, r²SCAN DFPT permittivity and Born charges with their ground state (10 atoms, 60 k-points, 630-point k-mesh for the density and further k-points of its own for the field's response): 88 s on 16 vCPUs (AMD EPYC).", "Our DFT code, RPA@r²SCAN dielectric matrix at one q-point with its ground state (10 atoms, 4 k-points, 1,377 empty bands, 150 eV screening cutoff): 44 s on 16 vCPUs (AMD EPYC).", "Our DFT code, DD-RSH-CAM single point (10 atoms, 80 k-points): 69 s on 32 vCPUs (AMD EPYC).", "Our DFT code, r²SCAN single point, 2 runs (10 atoms): 9 s (36 k-points) and 17 s (120 k-points) on 4 vCPUs (AMD EPYC 9R45).", "Our DFT code, r²SCAN single point with band energies (10 atoms, 60 k-points, bands at 103 k-points): 14 s on 16 vCPUs (AMD EPYC).", "Our DFT code, r²SCAN single point with band energies, 2 runs (10 atoms): 17 s (60 k-points, bands at 16 k-points) and 19 s (80 k-points, bands at 4 k-points) on 4 vCPUs.", "Our DFT code, HSE06 single point (10 atoms, 80 k-points): 1.8 min on 32 vCPUs (AMD EPYC).", "Our DFT code, r²SCAN DFPT Γ-point phonons, permittivity and Born charges with their ground state (10 atoms, 60 k-points, 240-point k-mesh for the density and further k-points of its own for the field's response): 16 min on 4 vCPUs (Intel Xeon Platinum 8488C).", "pydefect, finite-size charge corrections, 15 runs: 2 s each on 4 vCPUs (AMD EPYC), summing to 30 s.", "Its runs, timed or not, include those on the perfect crystal, and the semilocal search for the defect's structures."]}}